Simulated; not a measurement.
{"formula": "LiCaNb2O6F", "space_group": "I-4m2", "property": "spin–orbit splittings at the band edges", "method": {"name": "r²SCAN with spin–orbit coupling", "program": "dft", "known_error": "In our tests on 11 semiconductors with no atom heavier than tellurium, r²SCAN's split-off energies were typically 5% under the measured ones (in Carrier and Wei, arXiv:cond-mat/0403409), while its gaps are usually too narrow, and its spin splittings have had only one test against measurement (Sakano et al., arXiv:1205.3005)."}, "notes": ["The bands, and so the gap, were made self-consistent with spin–orbit coupling, with no atom moved.", "Coordinates of k are in the reciprocal axes of the conventional cell.", "The remaining notes are on the crystal's structure and ground state.", "The gap in r²SCAN is typically 20 to 30% too narrow, by our tests."], "values": {"r²SCAN_gap_without_the_coupling_eV": 2.42, "r²SCAN_gap_with_the_coupling_eV": 2.42, "valence_top_at": "zone-boundary point k = (0.5, 0.5, 0.5)", "conduction_bottom_at": "Γ", "valence_spin_splitting_meV": 0, "conduction_spin_splitting_meV": 0, "conduction_spin_splitting_coefficient_α_eV_Å": "under 0.05"}, "structure": {"cell": {"a": 3.809, "c": 19.96}, "sites": [["Li", "2a", 0, 0, 0], ["Ca", "2c", 0, 0.5, 0.25], ["Nb", "4f", 0, 0.5, 0.6341], ["O", "4e", 0, 0, 0.1599], ["O", "4e", 0, 0, 0.3383], ["O", "4f", 0, 0.5, 0.5453], ["F", "2d", 0, 0.5, 0.75]], "relaxed_in": "r²SCAN", "starting_structure": "a calculated one from the Alexandria database"}, "ground_state": {"method": "r²SCAN", "program": "dft", "energy_above_hull_meV_per_atom": 71, "magnetic_order": "none"}, "notes_on_the_results": {"notes": ["Without the coupling, neither edge is a threefold level that lies clear of the other bands, so no split-off energy is given.", "Spins at the valence edge: the band's two branches lie within 1 meV of each other. The edge is a valley away from the k-points at which time reversal makes them meet, so it has no linear coefficient.", "Spins at the conduction edge: the band's two branches lie within 1 meV of each other. Near Γ they have no splitting that is linear in k, or one with a coefficient under 0.05 eV Å."]}, "run_times": {"this_property": ["r²SCAN+SOC single point with band energies (11 atoms, 72 k-points, with a search for the band edges over many further k-points): 18 s on 16 vCPUs (Intel Xeon)."]}}